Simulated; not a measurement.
{"title": "SiH₂Cl₂(g) → SiH₂Cl* + Cl*, at the two atoms of one dimer (bare Si and bare Si) on otherwise H-covered Si(001)-2×1, with one Sb atom just under the site", "sort": "dissociative adsorption", "process": "epitaxy on Si from the vapour, or its doping, pretreatment or contamination", "equation": "SiH₂Cl₂(g) → SiH₂Cl* + Cl*", "surface": "H-covered Si(001)-2×1, with one Sb atom just under the site: rows of dimers, eight to a cell. Each dangling bond bears H, except at the reacting site. The site is the two atoms of one dimer (Si and Si), which are bare. What it costs to uncover a site isn't counted. In the equation, * marks a group on the surface.", "molecules": ["dichlorosilane"], "series": [{"series": "dissociative adsorption, as a guest atom changes (reaction: SiH₂Cl₂(g) → SiH₂Cl* + Cl*; crystal: Si; face: (001)-2×1; cover of the other sites: H; at the two atoms of one dimer (bare Si and bare Si))", "what_changes": "a guest atom", "here": "with one Sb atom just under the site"}, {"series": "dissociative adsorption, as the reaction changes (crystal: Si; face: (001)-2×1; cover of the other sites: H; a guest atom: with one Sb atom just under the site; at the two atoms of one dimer (bare Si and bare Si))", "what_changes": "the reaction", "here": "SiH₂Cl₂(g) → SiH₂Cl* + Cl*"}], "method": {"slab": "The slab has 7 atomic layers, and was built at the bulk's r²SCAN+rVV10 lattice constants. Its lowest two layers are held, as is the underside's ending of H. The top's reconstruction and cover were chosen, and weren't tested against others. For this record DFT relaxed all but the 64 held atoms of the slab's 158 (Si₁₁₁SbH₄₆), in a periodic cell of 15.37 by 15.37 Å at 90° (2.36 nm²) that is 27.5 Å high.", "dft": "Plane-wave PAW DFT in our DFT code, with a cutoff of 510 eV (around which the plane waves fade out), the single k-point (0.25, 0.25), Gaussian smearing of 0.02 eV and a dipole correction. Each gas is one molecule in a box, at the same cutoff. Structures were converged on r²SCAN+rVV10's own forces, to 0.03 eV/Å unless a doubt says otherwise, by our optimiser, in which a learned potential only chooses the next point. Each energy is then a single point with a search for lower electronic states, magnetic ones included. The values in HSE06-D3(BJ), rev-vdW-DF2 and RPBE are such single points on r²SCAN+rVV10's structures, and not those methods' own minima or saddles. RPBE has no dispersion term, so can put a state that dispersion binds, as it does a large adsorbed molecule, far too high.", "search": "Paths were searched with the potential PET-MAD (PET-MAD-S 1.6, learned from r²SCAN without spin), with D3(BJ) added. From 2 choices of reacting atoms it relaxed 112 poses with the bonds half made, tried to climb from 18 of them to saddles, and drove the bonds from 10 other starts, and found 10 paths, repeats included. 5 of the lowest paths were then tried in DFT. The record gives one that runs downhill from the gas if there is one, and otherwise the lowest, preferring those without side reactions. Each saddle has a negative curvature in DFT, and was followed down on both sides. A lower path, or another reaction altogether, may exist. Any barrier between the gas and the path's start wasn't searched for in DFT.", "zero_point_terms": "They are harmonic, from the vibrations of 11 atoms at and around the reacting bonds, with all the others held. Each is for r²SCAN+rVV10's own states, and needn't suit a method whose value is between others.", "warnings": "The optimiser's points go through the program's interface for dynamics, which can warn of a trajectory's energy whenever the search jumps to an unrelated structure. A real change of electronic state at a given structure shows against its single point, and is then listed as a doubt."}, "known_errors": ["This sort of step missed our check against measurements. Against 3 measured activation energies of hydrides' and HCl's sticking on Si(001) and Ge(001), with zero-point terms added and the lowest of our mechanisms for each, r²SCAN+rVV10 was off by 0.33 eV on average (98% of their mean size), and too low in each. On the same structures the error was 0.26 eV (77%) in HSE06-D3(BJ), 0.21 eV (62%) in rev-vdW-DF2, 0.19 eV (57%) in RPBE. An apparent activation energy of sticking is only a rough measure of the saddle's energy from the gas.", "In 94 random steps of this kind, a second search with two to four times the tries found a path more than 0.1 eV lower, or one with no barrier, in 6, where barriers averaged 1.0 eV. Six slower ones hadn't ended, and neither search can find a mechanism that wasn't among its routes.", "On our structures, mostly of non-metals, VASP's single points repeated 133 of r²SCAN+rVV10's barriers to 0.008 eV on average (1% of their mean size), and 159 reaction energies to 0.012 eV (1%). A finer k-mesh moved such values by under 0.01 eV on average (under 1%), and by 0.17 eV at most.", "Energies are electronic ones, extrapolated to no smearing, with no zero-point, thermal or entropy terms and no spin–orbit coupling. They hold for this slab and coverage, and the slab's size wasn't varied for this case."], "reacting_bonds": {"site_and_mechanism": "SiH₂Cl goes to a surface Si atom and Cl to the other", "bonds_to_form": ["Si159–Si11", "Cl160–Si12"], "bonds_to_break": ["Si159–Cl160"]}, "outcome": "One saddle was found on the path.", "values": [{"quantity": "barrier", "definition": "The energy of the saddle less that of the adsorbed complex. The path itself starts 0.06 eV above the latter, and no barrier between those two was calculated.", "eV": {"r²SCAN+rVV10": 0.33, "HSE06-D3(BJ)": 0.38, "rev-vdW-DF2": 0.37, "RPBE": 0.47}, "agreement": "The slab's 3 methods with dispersion span 0.05 eV, or 15% of r²SCAN+rVV10's value.", "zero_point_term_to_add_eV": {"r²SCAN+rVV10": -0.01}}, {"quantity": "saddle's energy from the gas", "definition": "The energy of the saddle less that of the reactants apart. It's negative where the saddle lies below the gas's level.", "eV": {"r²SCAN+rVV10": -0.04, "HSE06-D3(BJ)": -0.17, "rev-vdW-DF2": -0.01, "RPBE": 0.72}, "agreement": "The slab's 3 methods with dispersion agree on the sign, and span 0.16 eV. RPBE, without dispersion, has the opposite sign to r²SCAN+rVV10.", "zero_point_term_to_add_eV": {"r²SCAN+rVV10": 0.01}}, {"quantity": "reverse barrier", "definition": "The energy of the saddle less that of the path's end.", "eV": {"r²SCAN+rVV10": 1.45, "HSE06-D3(BJ)": 1.39, "rev-vdW-DF2": 1.43, "RPBE": 1.48}, "agreement": "The slab's 3 methods with dispersion span 0.06 eV, or 4% of r²SCAN+rVV10's value.", "zero_point_term_to_add_eV": {"r²SCAN+rVV10": -0.01}}, {"quantity": "largest rise", "definition": "Each method's own largest rise from one state to a later one, between the reactants and the products, among the states that it calculated. In r²SCAN+rVV10 it's from the adsorbed complex to the saddle.", "eV": {"r²SCAN+rVV10": 0.33, "HSE06-D3(BJ)": 0.38, "rev-vdW-DF2": 0.37, "RPBE": 0.72}, "agreement": "The slab's 3 methods with dispersion span 0.05 eV, or 15% of r²SCAN+rVV10's value.", "zero_point_term_to_add_eV": {"r²SCAN+rVV10": -0.01}}, {"quantity": "adsorption energy", "definition": "The energy of the adsorbed complex less that of the reactants apart. It's negative where the gas binds, before it reacts. Only places near the reacting sites were searched.", "eV": {"r²SCAN+rVV10": -0.37, "HSE06-D3(BJ)": -0.55, "rev-vdW-DF2": -0.38, "RPBE": 0.25}, "agreement": "The slab's 3 methods with dispersion agree on the sign, and span 0.18 eV, or 49% of r²SCAN+rVV10's value. RPBE, without dispersion, has the opposite sign to r²SCAN+rVV10.", "zero_point_term_to_add_eV": {"r²SCAN+rVV10": 0.01}}, {"quantity": "reaction energy", "definition": "The energy of the path's end less that of the reactants apart. It's negative where the step releases energy. The product is the minimum in which this path ends, and may not be the lowest.", "eV": {"r²SCAN+rVV10": -1.48, "HSE06-D3(BJ)": -1.57, "rev-vdW-DF2": -1.44, "RPBE": -0.76}, "agreement": "The slab's 3 methods with dispersion agree on the sign, and span 0.13 eV, or 9% of r²SCAN+rVV10's value. RPBE, without dispersion, has the same sign as r²SCAN+rVV10.", "zero_point_term_to_add_eV": {"r²SCAN+rVV10": 0.02}}], "rate_constants": {"about": "log₁₀ of rates in s⁻¹ over one saddle at one site, by harmonic transition-state theory. Each takes its method's energies, and r²SCAN+rVV10's quantum vibrations of the atoms that the zero-point terms cover, with those under 50 cm⁻¹ raised to that. The spread is that of the methods with dispersion. It isn't the whole error, since tunnelling, other paths, anharmonic motion and the other atoms' entropy are left out. None is given where a barrier is too low for the theory, or from a molecule that the method binds by under 3kT. They haven't been checked against measurements, and aren't rates of growth or etching.", "tables": [{"of": "From the gas over the saddle. It's for a free site and an ideal gas at 1 Torr, and holds while adsorbed molecules mostly desorb again. None is given where they would mostly fill the site.", "rates": [{"celsius": 400, "log10_per_second": {"r²SCAN+rVV10": 1.0, "HSE06-D3(BJ)": 2.1, "rev-vdW-DF2": 0.8, "RPBE": -4.6}, "spread_in_decades": 1.3}, {"celsius": 600, "log10_per_second": {"r²SCAN+rVV10": 1.2, "HSE06-D3(BJ)": 2.0, "rev-vdW-DF2": 1.0, "RPBE": -3.2}, "spread_in_decades": 1.0}, {"celsius": 800, "log10_per_second": {"r²SCAN+rVV10": 1.3, "HSE06-D3(BJ)": 1.9, "rev-vdW-DF2": 1.2, "RPBE": -2.3}, "spread_in_decades": 0.7}, {"celsius": 1000, "log10_per_second": {"r²SCAN+rVV10": 1.4, "HSE06-D3(BJ)": 2.0, "rev-vdW-DF2": 1.3, "RPBE": -1.6}, "spread_in_decades": 0.7}]}, {"of": "From the adsorbed complex over the saddle. The molecule can desorb instead, so this doesn't rank gases by how readily they react.", "rates": [{"celsius": 400, "log10_per_second": {"r²SCAN+rVV10": 9.5, "HSE06-D3(BJ)": 9.1, "rev-vdW-DF2": 9.2, "RPBE": null}, "spread_in_decades": 0.4}, {"celsius": 600, "log10_per_second": {"r²SCAN+rVV10": 10.0, "HSE06-D3(BJ)": 9.7, "rev-vdW-DF2": 9.8, "RPBE": null}, "spread_in_decades": 0.3}, {"celsius": 800, "log10_per_second": {"r²SCAN+rVV10": 10.3, "HSE06-D3(BJ)": 10.1, "rev-vdW-DF2": 10.2, "RPBE": null}, "spread_in_decades": 0.2}, {"celsius": 1000, "log10_per_second": {"r²SCAN+rVV10": 10.6, "HSE06-D3(BJ)": 10.4, "rev-vdW-DF2": 10.4, "RPBE": null}, "spread_in_decades": 0.2}]}, {"of": "Backwards from the path's end over the saddle.", "rates": [{"celsius": 400, "log10_per_second": {"r²SCAN+rVV10": 1.4, "HSE06-D3(BJ)": 1.8, "rev-vdW-DF2": 1.5, "RPBE": 1.2}, "spread_in_decades": 0.4}, {"celsius": 600, "log10_per_second": {"r²SCAN+rVV10": 3.9, "HSE06-D3(BJ)": 4.2, "rev-vdW-DF2": 4.0, "RPBE": 3.7}, "spread_in_decades": 0.3}, {"celsius": 800, "log10_per_second": {"r²SCAN+rVV10": 5.4, "HSE06-D3(BJ)": 5.7, "rev-vdW-DF2": 5.5, "RPBE": 5.3}, "spread_in_decades": 0.3}, {"celsius": 1000, "log10_per_second": {"r²SCAN+rVV10": 6.5, "HSE06-D3(BJ)": 6.7, "rev-vdW-DF2": 6.6, "RPBE": 6.4}, "spread_in_decades": 0.2}]}]}, "states": {"about": "All of these are r²SCAN+rVV10's, unless a key names another method. An atom's number is its place in the cell, and a bonded neighbour is any atom within about 1.3 times the sum of the covalent radii, which at a saddle can be a mere contact. Energies count from the surface before the step, with any arriving gas far away. An imaginary wavenumber is from DFT's curvature along a direction that the optimiser's model gave, so its size is a lower limit. Stiff vibrations are the harmonic ones above 1300 cm⁻¹, of the atoms around the reacting bonds alone. Bader's charges are left out where their basins were doubtful, and on a slab with covalent bonds between like atoms, where their signs can mislead. Löwdin's are on another scale, and are too positive by the electrons that their orbitals miss, as their mean shows. Atoms' moments are Hirshfeld's. A slab's gap and edges are those of the whole thin slab at its k-points, surface states and underside included, so they aren't the material's own. Those points omit Γ, so they can overstate even the slab's gap, and serve only to compare states. Where a molecule has no bound empty level, its LUMO is a state of its box. The dipole is the whole cell's, and is positive where its positive end is on top.", "in_order": [{"state": "the surface before the step", "is": "a minimum", "bonded_neighbours_Å": {"Si11": "Si27 2.41, Si12 2.44, Sb23 2.62", "Si12": "Si28 2.34, Si24 2.36, Si11 2.44"}, "loewdin_charges_e": {"Si11": -0.17, "Si12": 0.02, "mean of all atoms": 0.04}, "moments_muB": {"cell": 1.0, "Si12": 0.58}, "gap_eV": {"r²SCAN+rVV10": 1.12, "HSE06-D3(BJ)": 1.43}, "band_edges_from_the_vacuum_eV": {"r²SCAN+rVV10": {"highest_filled": -4.86, "lowest_empty": -3.74}, "HSE06-D3(BJ)": {"highest_filled": -5.0, "lowest_empty": -3.58}}, "dipole_e_Å": 0.05}, {"state": "the arriving gas", "is": "a molecule of SiH₂Cl₂", "lengths_Å": {"Si159–Cl160": 2.04}, "stiff_vibrations_per_cm": [2268, 2280], "bonded_neighbours_Å": {"Si159": "H162 1.47, H163 1.47, Cl160 2.04, Cl161 2.04", "Cl160": "Si159 2.04"}, "loewdin_charges_e": {"Si159": 0.97, "Cl160": -0.24, "mean of all atoms": 0.07}, "homo_lumo_gap_eV": {"r²SCAN+rVV10": 7.38, "HSE06-D3(BJ)": 8.03}}, {"state": "the adsorbed complex", "is": "a minimum off the path, the lowest that was found with the gas whole, which may lie at another site", "energy_eV": -0.37, "lengths_Å": {"Si159–Cl160": 2.05, "Si159–Si12": 3.51, "Si159–H153": 3.0}, "stiff_vibrations_per_cm": [2242, 2274], "bonded_neighbours_Å": {"Si12": "Si28 2.34, Si24 2.36, Si11 2.43", "H153": "Si9 1.49", "Si159": "H162 1.47, H163 1.48, Cl161 2.05, Cl160 2.05", "Cl160": "Si159 2.05"}, "loewdin_charges_e": {"Si12": 0.01, "H153": -0.06, "Si159": 0.91, "Cl160": -0.23, "mean of all atoms": 0.04}, "moments_muB": {"cell": 1.0, "Si12": 0.51}, "gap_eV": {"r²SCAN+rVV10": 1.09, "HSE06-D3(BJ)": 1.4}, "dipole_e_Å": -0.08}, {"state": "the path's start", "is": "a minimum", "energy_eV": -0.31, "lengths_Å": {"Si159–Si11": 3.81, "Cl160–Si12": 4.3, "Si159–Cl160": 2.05}}, {"state": "the saddle", "is": "a saddle", "energy_eV": -0.04, "lengths_Å": {"Si159–Si11": 2.63, "Cl160–Si12": 3.47, "Si159–Cl160": 2.14}, "angles_deg": {"Cl160–Si159–Si11": 83, "Si159–Cl160–Si12": 94}, "imaginary_wavenumber_per_cm": 36, "stiff_vibrations_per_cm": [2139, 2170], "bonded_neighbours_Å": {"Si11": "Si27 2.39, Si12 2.40, Si159 2.63, Sb23 2.59", "Si12": "Si28 2.33, Si24 2.35, Si11 2.40", "Si159": "H162 1.49, H163 1.49, Cl160 2.14, Cl161 2.14, Si11 2.63", "Cl160": "Si159 2.14"}, "loewdin_charges_e": {"Si11": -0.04, "Si12": 0.04, "Si159": 0.77, "Cl160": -0.29, "mean of all atoms": 0.04}, "moments_muB": {"cell": 1.0, "Si12": 0.58}, "gap_eV": {"r²SCAN+rVV10": 1.16, "HSE06-D3(BJ)": 1.48}, "dipole_e_Å": -0.35}, {"state": "the path's end", "is": "a minimum", "energy_eV": -1.48, "lengths_Å": {"Si159–Si11": 2.33, "Cl160–Si12": 2.09, "Si159–Cl160": 4.03}, "stiff_vibrations_per_cm": [2210, 2226], "bonded_neighbours_Å": {"Si11": "Si159 2.33, Si27 2.33, Si12 2.36, Sb23 2.64", "Si12": "Cl160 2.09, Si28 2.33, Si24 2.36, Si11 2.36", "Si159": "H163 1.48, H162 1.48, Cl161 2.07, Si11 2.33", "Cl160": "Si12 2.09"}, "loewdin_charges_e": {"Si11": -0.06, "Si12": 0.38, "Si159": 0.64, "Cl160": -0.25, "mean of all atoms": 0.04}, "moments_muB": {"cell": 1.0, "Si11": 0.13, "Si38": 0.13, "Sb23": 0.11}, "gap_eV": {"r²SCAN+rVV10": 0.3, "HSE06-D3(BJ)": 0.46}, "dipole_e_Å": 0.09}]}, "structures": {"about": "Positions in Å of the reacting groups and the atoms that hold them, with the vacuum along +z. The slab is periodic in its plane, so two bonded atoms may be printed a cell apart. The minima and saddles are r²SCAN+rVV10's.", "the path's start": "Si11 8.36 7.91 15.49; Si12 10.72 7.73 14.96; Sb23 7.76 5.88 13.95; Si24 11.43 5.79 13.82; Si27 7.84 9.56 13.82; Si28 11.44 9.62 13.77; Si159 7.34 6.44 18.85; Cl160 9.18 5.67 18.40; Cl161 5.90 5.68 17.60; H162 7.00 5.99 20.22; H163 7.37 7.91 18.72", "the saddle": "Si11 8.47 7.85 15.36; Si12 10.83 7.73 14.94; Sb23 7.77 5.83 13.91; Si24 11.45 5.77 13.81; Si27 7.82 9.58 13.84; Si28 11.46 9.64 13.75; Si159 7.79 7.20 17.82; Cl160 9.61 6.08 17.74; Cl161 5.96 6.53 16.93; H162 7.43 6.63 19.14; H163 7.91 8.65 18.13", "the path's end": "Si11 8.64 7.97 15.19; Si12 10.97 7.75 14.98; Sb23 7.64 5.79 14.09; Si24 11.45 5.76 13.81; Si27 7.85 9.66 13.79; Si28 11.49 9.65 13.74; Si159 7.90 8.21 17.39; Cl160 11.86 7.73 16.87; Cl161 6.01 9.06 17.31; H162 7.77 6.91 18.10; H163 8.77 9.11 18.18"}, "run_times": ["relaxations with the learned potential PET-MAD and D3(BJ) (158 atoms): 122 s on 8 vCPUs (Intel Xeon).", "search for the step's paths with the learned potential PET-MAD and D3(BJ) (163 atoms): 2,054 s on 16 vCPUs (AMD EPYC).", "r²SCAN+rVV10 relaxation in our DFT code, with the learned potential PET-MAD choosing the steps, 5 runs (158 to 163 atoms): 490 to 749 s each on 16 vCPUs (AMD EPYC).", "r²SCAN+rVV10 single point in our DFT code, with a search for lower electronic states, 8 runs (158 to 163 atoms): 138 to 446 s each on 16 vCPUs (AMD EPYC).", "r²SCAN+rVV10 relaxation of a molecule in our DFT code, with the learned potential PET-MAD choosing the steps (5 atoms): 17 s on 8 vCPUs (AMD EPYC).", "r²SCAN+rVV10 single point of a molecule in our DFT code, with a search for lower electronic states (5 atoms): 21 s on 8 vCPUs (AMD EPYC).", "r²SCAN+rVV10 search for saddles and their ends in our DFT code, with the learned potential PET-MAD choosing the steps (163 atoms): 7,276 s on 16 vCPUs (AMD EPYC).", "rev-vdW-DF2 single point of a molecule in our DFT code, with a search for lower electronic states (5 atoms): 11 s on 8 vCPUs (AMD EPYC).", "RPBE single point of a molecule in our DFT code, with a search for lower electronic states (5 atoms): 7 s on 8 vCPUs (AMD EPYC).", "HSE06-D3(BJ) single point of a molecule in our DFT code, with a search for lower electronic states (5 atoms): 16 s on 8 vCPUs (AMD EPYC).", "rev-vdW-DF2 single point in our DFT code, with a search for lower electronic states (158 atoms): 156 s on 16 vCPUs (AMD EPYC).", "RPBE single point in our DFT code, with a search for lower electronic states (158 atoms): 115 s on 16 vCPUs (AMD EPYC).", "HSE06-D3(BJ) single point in our DFT code, with a search for lower electronic states (158 atoms): 27 s on one H200.", "rev-vdW-DF2 single points on 3 structures in our DFT code, with a search for lower electronic states (163 atoms): 556 s on 16 vCPUs (AMD EPYC).", "RPBE single points on 3 structures in our DFT code, with a search for lower electronic states (163 atoms): 501 s on 16 vCPUs (AMD EPYC).", "HSE06-D3(BJ) single points on 3 structures in our DFT code, with a search for lower electronic states (163 atoms): 76 s on one H200.", "r²SCAN+rVV10 force constants by finite differences in our DFT code, 4 runs (158 to 163 atoms): 2,072 to 2,788 s each on 16 vCPUs (AMD EPYC, Intel Xeon).", "r²SCAN+rVV10 force constants by finite differences in our DFT code (5 atoms): 58 s on 8 vCPUs (AMD EPYC)."]}